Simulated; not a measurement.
{"reaction": "B(NCO)3 → B(NCO)2 + NCO", "what": "Loss of NCO from tris(isocyanato)borane as a radical, in the gas", "ligands": {"NCO": "isocyanato"}, "about": "Each species is calculated as one uncharged molecule in vacuum, in its lowest form found, whatever its form in a real solid, liquid or vapour. Molecules are chosen to fill series, and some have never been made.", "series": ["Loss of NCO from M(NCO)3 as a radical, in the gas", "Loss of X from BX3 as a radical, in the gas", "Loss of NCO from B(NCO)Z2 as a radical, in the gas"], "method": {"program": "The DFT code, in Gaussian basis sets, with all electrons and scalar relativity (X2C).", "structures": "Shapes, conformers and spins were searched with the learned potential OrbMol-v2. The lowest few of each spin were then relaxed in PBE0-D3(BJ), which also gave the harmonic vibrations. That used x2c-TZVPPall on C and H, and the energies' basis on other atoms.", "energies": "Single points on those structures, each with a search for lower electronic states, in x2c-TZVPPall (quadruple zeta from K on) with added diffuse functions, and with no counterpoise correction. Open shells are unrestricted, and so is a singlet where that lowers it. Each species has the spin that is lowest in ωB97M-V, which is the main method. ωB97M(2) is a double hybrid.", "CCSD(T)": "On restricted Hartree–Fock orbitals, in x2c-TZVPPall, plus MP2's change on going to x2c-QZVPPall with added diffuse functions. Hf to Hg instead have cc-pwCVTZ-PP and cc-pwCVQZ-PP, with core potentials. The valence is correlated, with any shells just under it, and the rest is frozen. It isn't extrapolated to a complete basis.", "thermal_terms": "An ideal gas at 1 bar, of rigid rotors with PBE0-D3(BJ)'s unscaled harmonic vibrations. The entropy of modes under about 100 cm⁻¹ is damped by Grimme's formula. Only one conformer counts, so entropies and free energies of floppy molecules are rough. All the methods share these terms, and the spin–orbit shift.", "charges_and_bond_orders": "Intrinsic charges and spin populations come from the DFT code's own form of intrinsic atomic orbitals, and bond orders are Wiberg–Mayer indices in similar orbitals.", "spin_orbit_coupling": "Only degenerate radicals' first-order lowering is counted, from their PBE0 orbitals, or for a free atom from the DFT code's built-in PBE atom."}, "check_against_measurements": "This reaction counts as unchecked, as the check had too few cases like it. On 36 measured main-group bond enthalpies (nearly all to H, halogens or alkyls, and none of them to Ga or In), ωB97M-V is off by a mean of 10 kJ/mol (3.1%), and passes the marks that were set beforehand.", "check_of_the_search": "Of 139 random reactions that were searched again, with 2.5 times the effort and other random starts, 0 of 263 species and 2 of 32 saddles came out over 4 kJ/mol lower. The largest fall in a barrier was 41 kJ/mol (13%). The reaction enthalpies moved by a mean of 0.1 kJ/mol (0.04%). That leaves out 1 whose repeat hadn't ended.", "products_less_reactants": {"enthalpy_at_298_K_kJ_per_mol": {"ωB97M-V": 553.6, "PBE0-D3(BJ)": 538.5, "r²SCAN-D4": 522.3, "ωB97M(2)": 557.1, "CCSD(T)": 548.1}, "agreement": "The 5 values agree on its sign. They span 35 kJ/mol, or 6% of ωB97M-V's.", "its_parts_kJ_per_mol": {"ωB97M-V electronic energy": 567.5, "spin–orbit shift": -0.5, "PBE0-D3(BJ) zero-point energy": -16.9, "heating to 298 K": 3.6}, "PBE0-D3(BJ)_entropy_at_298_K_J_per_mol_K": 175, "ωB97M-V_Gibbs_energy_at_1_bar_kJ_per_mol": {"298 K": 502, "500 K": 464, "700 K": 427}, "D3(BJ)_dispersion's_part_of_PBE0's_value_kJ_per_mol": 6.7}, "the_broken_bond_in_PBE0-D3(BJ)": {"ligand": "NCO", "distances_Å": {"B–N": 1.424}, "bond_order": 1.06, "relaxed_force_constant_N_per_m": 510, "ligand's_intrinsic_charge_e": -0.18, "ligand's_Bader_charge_e": -0.78, "electronic_energy_to_part_the_unrelaxed_fragments_kJ_per_mol": 573, "their_relaxation_afterwards_kJ_per_mol": {"the rest": -18, "the ligand": -3}}, "ceilings_on_the_rate": {"method": "A rough ceiling, as no path was searched: the equilibrium constant, times the rate at which the two products would rejoin if every collision of hard spheres 5 Å across did so, and at most kT/h. A barrier to rejoining, a change of spin or the need to line up makes the real rate lower, perhaps by powers of ten. It's the forward rate alone, in the high-pressure limit, so a small molecule at a reactor's pressure can be far slower, and a surface far faster. The rates aren't checked against measurements, and an error of 10 kJ/mol changes one 8-fold at 300 °C. The methods share their entropies, whose error can be tenfold too, and isn't in the spread.", "200 °C": {"log10_of_the_rate_per_s": {"ωB97M-V": -41.9, "PBE0-D3(BJ)": -40.3, "r²SCAN-D4": -38.5, "ωB97M(2)": -42.3, "CCSD(T)": -41.3}, "spread_across_methods_in_powers_of_ten": 3.8, "in_ωB97M-V": {"set_by": "the products' parting", "ΔH_kJ_per_mol": 554, "log10_of_the_prefactor_of_exp(−ΔH/RT)_per_s": 19.2}}, "300 °C": {"log10_of_the_rate_per_s": {"ωB97M-V": -31.2, "PBE0-D3(BJ)": -29.9, "r²SCAN-D4": -28.4, "ωB97M(2)": -31.6, "CCSD(T)": -30.7}, "spread_across_methods_in_powers_of_ten": 3.2, "in_ωB97M-V": {"set_by": "the products' parting", "ΔH_kJ_per_mol": 553, "log10_of_the_prefactor_of_exp(−ΔH/RT)_per_s": 19.2}}, "400 °C": {"log10_of_the_rate_per_s": {"ωB97M-V": -23.7, "PBE0-D3(BJ)": -22.6, "r²SCAN-D4": -21.3, "ωB97M(2)": -24.0, "CCSD(T)": -23.3}, "spread_across_methods_in_powers_of_ten": 2.7, "in_ωB97M-V": {"set_by": "the products' parting", "ΔH_kJ_per_mol": 553, "log10_of_the_prefactor_of_exp(−ΔH/RT)_per_s": 19.2}}}, "species": [{"species": "B(NCO)3", "name": "tris(isocyanato)borane", "formula": "C3BN3O3", "spin": "singlet", "starts_relaxed": {"by the learned potential": 32, "by DFT, until clearly higher": 2}, "in_PBE0-D3(BJ)": {"bonds_to_the_centre": [{"ligand": "NCO", "count": 3, "distances_Å": {"B–N": 1.424}, "bond_order": 1.06, "relaxed_force_constant_N_per_m": 510, "ligand's_intrinsic_charge_e": -0.18}], "angles_degrees": {"N–B–N": [120]}, "centre's_charge_e": {"intrinsic": 0.55, "Bader": 2.33}, "dipole_moment_D": 0.0, "highest_filled_level_eV": -9.19, "orbital_gap_eV": 7.24, "zero_point_energy_kJ_per_mol": 122.4, "entropy_at_298_K_J_per_mol_K": 396, "strongest_harmonic_infrared_bands_[cm⁻¹,km/mol]": [[654, 86], [663, 63], [1103, 871], [1593, 934], [2368, 5118]], "atoms_Å": "B 0.000 0.000 0.000; O -2.342 -0.026 -2.760; C -1.552 0.183 -1.939; N -0.721 0.492 -1.125; O 1.958 2.967 0.684; C 1.435 1.935 0.633; N 0.946 0.835 0.660; O 0.383 -2.941 2.076; C 0.117 -2.117 1.306; N -0.225 -1.327 0.466"}}, {"species": "B(NCO)2", "name": "bis(isocyanato)boron", "formula": "C2BN2O2", "spin": "doublet", "⟨S²⟩_in_ωB97M-V": 0.754, "starts_relaxed": {"by the learned potential": 32, "by DFT, until clearly higher": 3}, "in_PBE0-D3(BJ)": {"bonds_to_the_centre": [{"ligand": "NCO", "count": 2, "distances_Å": {"B–N": 1.394}, "bond_order": 1.18, "relaxed_force_constant_N_per_m": 537, "ligand's_intrinsic_charge_e": -0.15}], "angles_degrees": {"N–B–N": [125]}, "centre's_charge_e": {"intrinsic": 0.31, "Bader": 1.62}, "centre's_intrinsic_spin_population": 0.86, "dipole_moment_D": 0.07, "highest_filled_level_eV": -6.02, "orbital_gap_eV": 3.87, "zero_point_energy_kJ_per_mol": 78.7, "entropy_at_298_K_J_per_mol_K": 339, "strongest_harmonic_infrared_bands_[cm⁻¹,km/mol]": [[600, 48], [645, 45], [1115, 314], [1652, 438], [2376, 3986]], "atoms_Å": "B 0.000 0.000 0.000; O -2.798 -0.805 2.213; C -1.947 -0.690 1.435; N -1.086 -0.636 0.598; O 2.405 -0.343 -2.734; C 1.581 -0.377 -1.919; N 0.704 -0.477 -1.104"}}, {"species": "NCO", "name": "the neutral radical of the isocyanato ligand", "formula": "CNO", "smiles": "[N]=C=O", "spin": "doublet", "⟨S²⟩_in_ωB97M-V": 0.764}], "run_times": ["search over shapes, conformers and spins, with the learned potential OrbMol-v2, 3 runs (3 to 10 atoms): 10 to 57 s each on 4 vCPUs (AMD EPYC).", "PBE0-D3(BJ) relaxations and vibrations, in the DFT code, 3 runs (3 to 10 atoms): 67 to 199 s each on 4 vCPUs (AMD EPYC, Intel Xeon).", "single points in four functionals, with PBE0's charges and bond orders, in the DFT code, 3 runs (3 to 10 atoms): 20 to 95 s each on 4 vCPUs (AMD EPYC).", "CCSD(T) in a triple-zeta basis, and MP2 in a quadruple-zeta one, in the DFT code (10 atoms): 113 s on 16 vCPUs (Intel Xeon).", "CCSD(T) in a triple-zeta basis, and MP2 in a quadruple-zeta one, in the DFT code (7 atoms): 184 s on 8 vCPUs (AMD EPYC).", "CCSD(T) in a triple-zeta basis, and MP2 in a quadruple-zeta one, in the DFT code (3 atoms): 20 s on 4 vCPUs (AMD EPYC).", "PBE0-D3(BJ) single points of the two unrelaxed fragments, in the DFT code (7 atoms): 8 s on 4 vCPUs (AMD EPYC)."]}